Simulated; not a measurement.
{"formula": "In2TeSe2", "space_group": "I4_1md", "property": "vacancy", "of": {"defect": "In vacancy", "charge": 0}, "method": {"name": "r²SCAN+rVV10 supercell, relaxed in a fixed cell", "program": "dft", "known_error": "In 25 pure metals the vacancy's energy was 0.3 eV from the measured one on average and up to 1.1 eV off, and five vacancies other than O's in compounds with a gap were 0.2 to 1.1 eV too low; no alloy or metallic compound was checked, and of magnetic compounds only two oxides, whose O vacancies were 0.3 and 0.9 eV too high."}, "notes": ["It is in a supercell of 60 atoms that repeats every 13.4 Å.", "In the compound the chemical potential of In is at most its element's, and wherever it is lower, the vacancy costs less by as much.", "Only the neutral defect was calculated, though in a crystal with a gap a charged one may cost less.", "The values leave out spin–orbit coupling.", "The remaining notes are on the crystal's structure and ground state.", "The gap in r²SCAN+rVV10 is typically 20 to 30% too narrow, by our tests.", "With spin–orbit coupling a gap in r²SCAN+rVV10 is usually too narrow, so it needn't be nearer the real one than the gap without."], "values": {"formation_energy_with_its_atom_put_in_its_element_eV": 3.14, "the_same_with_no_atom_moved_eV": 4.67, "element_as": "fcc In (space group Fm-3m)", "change_of_net_moment_muB": 1.0}, "structure": {"cell": {"a": 7.698, "c": 11.441}, "sites": [["In", "8b", 0, 0.2301, 0], ["Te", "4a", 0, 0, 0.5944], ["Se", "8b", 0, 0.2458, 0.2265]], "relaxed_in": "r²SCAN+rVV10", "starting_structure": "a calculated one, made by putting other elements into a structure from the Materials Project or the Crystallography Open Database and relaxing it with the learned potential PET-OMat"}, "ground_state": {"method": "r²SCAN+rVV10", "program": "dft", "energy_above_hull_meV_per_atom": 9, "magnetic_order": "none"}, "notes_on_the_results": {"notes": ["Relaxing moves the nearest atoms: 3 Se by 0.20 to 0.66 Å inwards; 1 Te by 1.04 Å inwards. The distances that shorten by 0.4 Å or more, to under 3.6 Å, are 1 Se–Te from 4.79 to 2.58 Å and 1 Se–Se from 3.91 to 3.43 Å.", "The crystal's gap in r²SCAN+rVV10 is 1.77 eV, and the vacancy leaves 1.0 empty states in it, about 0.7 eV above the valence band.", "A learned potential (PET-OMat) gave DFT its first guess. It also pushed the atoms around this vacancy to look for other minima, and the lowest that it reached in that way led DFT to the same energy as another starting structure. From the undistorted crystal, DFT reached the same energy. Seven further starting structures for DFT had a new bond between two of the vacancy's anions, or one anion moved into the empty site. Those gave no clearly lower form. Also relaxed: the same site from a starting structure with bonded anions, 0.56 eV higher (its largest move is Se's 0.95 Å and its shortest new contact is Se–Se at 2.42 Å); the same site from a starting structure with bonded anions, 0.85 eV higher (its largest move is In's 1.98 Å and its shortest new contact is Se–Se at 2.37 Å)."]}, "run_times": {"this_property": ["The learned potential PET-OMat, relaxations of a supercell with a vacancy (59 atoms, 1 defect position): 52 s on 16 vCPUs (AMD EPYC).", "r²SCAN+rVV10 relaxation in a fixed cell, 21 runs (4 k-points): from 51 s (59 atoms, 6 steps) to 5.1 min (59 atoms, spin-polarised, 10 steps) on 16 vCPUs (Intel Xeon), summing to 51 min.", "r²SCAN+rVV10 single point, 22 runs (59 atoms, spin-polarised): from 42 s (4 k-points) to 2.8 min (8 k-points) on 16 vCPUs, summing to 27 min.", "r²SCAN+rVV10 single point, 2 runs (10 atoms): 14 s (24 k-points) and 41 s (48 k-points) on 4 vCPUs (Intel Xeon).", "Together these used 21 vCPU-hours.", "Its runs, timed or not, include those on the perfect crystal, but not any shared ones behind its element's energy."]}}